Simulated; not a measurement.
{"property": "core-level binding energies and their shifts (XPS)", "molecule": "tBu-dad", "molecule_name": "1,4-di-tert-butyl-1,4-diazabutadiene", "structure_from": "One conformer of a single free molecule, which r²SCAN+rVV10 in our DFT code relaxed from the learned potential OrbMol's. Some such vapours are largely dimers, and some of these compounds may never have been made.", "definition": "A binding energy is the energy that takes one electron out of that atom's core shell, with the other electrons relaxed and the nuclei held, as in the main line of an X-ray photoelectron spectrum (XPS). It counts from the vacuum level. A shift is this line less the other, so that a positive one is a higher binding energy. Its initial-state part is the change in the depth of the shell's Kohn–Sham level without a hole, and its final-state part is the rest, which is negative where the hole is better screened. Satellites, multiplets and vibrations are left out.", "method": "Plane-wave PAW DFT in VASP 6.6.1, in r²SCAN, HSE06, RPBE and PBEsol, all on that one structure, with a cutoff of 450 eV, real-space projectors, Gaussian smearing of 0.05 eV and a cube 20 Å wide, with the Coulomb kernel cut off. The PAW files are C, N_GW and H. Each energy is the difference of two self-consistent total energies, with and without the hole (ΔSCF). The hole is spherical and has no spin, and the rest of the core is frozen. The runs have no spin. The electron leaves the molecule. With a hole the bands' fillings are held, with few or no empty bands, so VASP's warnings of too few bands and of their order are expected. The energy is minimised until a step gains under 3 meV, or for at most 40 steps (twice, if those still gain over 30), in PBEsol from the ground state's orbitals, and then in each other functional from the last one's. That aims at the state which grows out of the ground state, though where the hole pulls an empty level down, electrons can drift into it. Charges are Bader's, from critic2, and count the hole's own. They're only a rough guide to a shift, since a hole makes its atom's basin swell, and the border between two atoms of one element moves easily.", "scale": "The calculation gives only differences, so each functional is made to match one measured line of each element, which no shift depends on: C 1s at 290.84 eV in CH4 gas (as given by Wang and Chong, 2025); N 1s at 405.52 eV in NH3 gas (as given by Jana and Herbert, 2023).", "known_errors": "Our lab check was on free molecules. r²SCAN missed 90 measured shifts between two gases or two atoms of one by 0.14 eV on average, or 7% of their mean size (HSE06 by 0.16 eV, RPBE by 0.21 eV and PBEsol by 0.17 eV), and by 0.8 at most, and had the right sign in 86 of the 86 of 0.2 eV or more. That met our own marks. On the molecules by which we chose the PAW files, r²SCAN's shifts differed on average from those of all-electron PySCF, whose whole core relaxes, by 0.05 eV for C (1%; 10 molecules; 0.03 eV in the final-state part alone) and 0.04 eV for N (1%; 8 molecules; 0.02 eV in the final-state part alone). A line also depends on its structure: bonds 0.02 Å shorter moved one molecule's Hf 4f by 0.22 eV.", "lines": [{"line": "C 1s", "atom": "C1", "which_is": "C bonded to 3 H and C", "atoms_like_it_with_itself": 6, "bond_lengths_ang": {"H": [1.09, 1.09, 1.09], "C": [1.53]}, "binding_energy_eV": {"r²SCAN": 290.19, "HSE06": 290.21, "RPBE": 290.16, "PBEsol": 290.23}, "shifts": [{"from": "free CH4's C bonded to 4 H", "eV": {"r²SCAN": -0.65, "HSE06": -0.63, "RPBE": -0.68, "PBEsol": -0.6}, "initial-state_part_in_r²SCAN_eV": 0.26, "final-state_part_in_r²SCAN_eV": -0.91}], "in_r²SCAN": {"bader_charge_without_and_with_the_hole_e": [0.07, -1.08], "range_of_the_like_atoms'_initial-state_shifts_from_this_one_eV": [0.0, 0.06]}}, {"line": "C 1s", "atom": "C2", "which_is": "C bonded to N and 3 C", "atoms_like_it_with_itself": 2, "bond_lengths_ang": {"N": [1.46], "C": [1.53, 1.53, 1.53]}, "binding_energy_eV": {"r²SCAN": 291.27, "HSE06": 291.36, "RPBE": 291.2, "PBEsol": 291.4}, "shifts": [{"from": "free CH4's C bonded to 4 H", "eV": {"r²SCAN": 0.43, "HSE06": 0.52, "RPBE": 0.36, "PBEsol": 0.56}, "initial-state_part_in_r²SCAN_eV": 1.77, "final-state_part_in_r²SCAN_eV": -1.34}], "in_r²SCAN": {"bader_charge_without_and_with_the_hole_e": [0.41, -0.7]}}, {"line": "N 1s", "atom": "N3", "which_is": "N bonded to 2 C", "atoms_like_it_with_itself": 2, "bond_lengths_ang": {"C": [1.27, 1.46]}, "binding_energy_eV": {"r²SCAN": 403.85, "HSE06": 403.95, "RPBE": 403.76, "PBEsol": 403.98}, "shifts": [{"from": "free NH3's N bonded to 3 H", "eV": {"r²SCAN": -1.67, "HSE06": -1.57, "RPBE": -1.76, "PBEsol": -1.54}, "initial-state_part_in_r²SCAN_eV": 0.49, "final-state_part_in_r²SCAN_eV": -2.16}], "in_r²SCAN": {"bader_charge_without_and_with_the_hole_e": [-1.21, -1.13]}}, {"line": "C 1s", "atom": "C4", "which_is": "C bonded to H, N and C", "atoms_like_it_with_itself": 2, "bond_lengths_ang": {"H": [1.1], "N": [1.27], "C": [1.46]}, "binding_energy_eV": {"r²SCAN": 291.14, "HSE06": 291.25, "RPBE": 290.97, "PBEsol": 291.15}, "shifts": [{"from": "free CH4's C bonded to 4 H", "eV": {"r²SCAN": 0.3, "HSE06": 0.41, "RPBE": 0.13, "PBEsol": 0.31}, "initial-state_part_in_r²SCAN_eV": 1.6, "final-state_part_in_r²SCAN_eV": -1.3}], "in_r²SCAN": {"bader_charge_without_and_with_the_hole_e": [0.71, -0.57]}}], "agreement_of_the_functionals": {"shifts_whose_sign_they_agree_on": 4, "shifts_whose_sign_they_disagree_on": 0, "their_mean_span": "0.20 eV, or 26% of the shifts' mean size"}, "structure": {"about": "In Å. The atoms with lines are numbered.", "atoms": ["C1 0.00 0.00 0.00", "C2 6.36 2.61 0.51", "N3 4.98 2.63 0.01", "C4 4.05 2.02 0.63", "C -0.46 2.06 1.35", "C 0.39 1.47 0.21", "C 0.16 2.26 -1.07", "N 1.76 1.45 0.71", "C 2.69 2.06 0.10", "C 6.59 1.81 1.79", "C 7.21 2.04 -0.63", "C 6.74 4.08 0.74", "H -1.52 2.01 1.09", "H -0.19 3.10 1.52", "H -0.29 1.50 2.27", "H -0.90 2.20 -1.35", "H 0.74 1.85 -1.90", "H 0.41 3.31 -0.95", "H 0.60 -0.44 -0.80", "H 0.17 -0.57 0.91", "H -1.05 -0.08 -0.28", "H 2.57 2.64 -0.82", "H 4.18 1.44 1.54", "H 6.01 2.20 2.62", "H 6.34 0.76 1.66", "H 7.65 1.86 2.06", "H 7.04 2.60 -1.55", "H 6.94 1.00 -0.82", "H 8.27 2.08 -0.37", "H 6.14 4.51 1.54", "H 7.79 4.16 1.02", "H 6.57 4.66 -0.17"]}, "run_times": ["the ground state of a molecule in VASP, in PBEsol and then RPBE and then r²SCAN and then HSE06 (32 atoms): 488 s on 16 vCPUs (AMD EPYC).", "a core hole of a molecule in VASP, in PBEsol and then RPBE and then r²SCAN and then HSE06, 4 runs (32 atoms): 388 to 537 s each on 16 vCPUs (AMD EPYC)."]}